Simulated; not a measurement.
{"formula": "BaTiNiP2", "space_group": "I-4m2", "property": "elastic stiffness", "method": {"name": "r²SCAN, from the stresses under strains of about 2% with the atoms relaxed, at 0 K", "program": "dft", "known_error": "In our tests of r²SCAN on semiconductors and insulators without moments, the bulk modulus was typically 6% from the measured one (167 crystals), and the shear modulus 4%, mostly too high (57). The strained cells have tetrahedra with Blöchl's correction."}, "notes": ["The constants are the independent ones, in Voigt's notation, with x along a and y in the plane of a and b.", "The first three moduli are a polycrystal's, as Hill's means of Reuss's and Voigt's bounds, and they give the sound speeds and the Debye temperature. The hydrostatic bulk modulus is a single crystal's, in the limit of zero pressure. The minimum conductivity is Cahill's estimate of what vibrations alone would carry in the same solid fully disordered, at high temperature, and isn't the crystal's.", "An elastically stable crystal can still have unstable vibrations."], "caution": "The crystal's structure or ground state is in some doubt; see the notes after the results.", "structure": {"cell": {"a": 3.934, "c": 13.05}, "sites": [["Ba", "2a", 0, 0, 0], ["Ti", "2c", 0, 0.5, 0.25], ["Ni", "2d", 0, 0.5, 0.75], ["P", "4e", 0, 0, 0.3516]], "relaxed_in": "r²SCAN", "starting_structure": "a calculated one from the Alexandria database"}, "values": {"bulk_modulus_GPa": 75.7, "shear_modulus_GPa": 40.0, "young_modulus_GPa": 102, "poisson_ratio": 0.28, "elastically_stable": true, "elastic_constants_GPa": {"C11": 142, "C12": 50.9, "C13": 48.4, "C33": 108, "C44": 35.7, "C66": 49.6}, "density_g_per_cm3": 5.03, "hydrostatic_bulk_modulus_GPa": 75.0, "bulk_modulus_bounds_GPa": [75.0, 76.3], "shear_modulus_bounds_GPa": [39.5, 40.5], "universal_anisotropy_index": 0.14, "bulk_over_shear_modulus": 1.89, "young_moduli_along_x_y_z_GPa": [113, 113, 83.8], "linear_compressibilities_along_x_y_z_per_TPa": [3.7, 3.7, 5.94], "longitudinal_sound_speed_km_per_s": 5.06, "transverse_sound_speed_km_per_s": 2.82, "mean_sound_speed_km_per_s": 3.14, "debye_temperature_K": 343, "minimum_lattice_thermal_conductivity_W_per_m_K": 0.8}, "ground_state": {"method": "r²SCAN", "program": "dft", "energy_above_hull_meV_per_atom": 8, "magnetic_order": "none"}, "notes_on_the_results": {"notes": ["The remaining notes are on the crystal's structure and ground state.", "In r²SCAN, a gap as narrow as this crystal's is often half the real one, or less."]}, "run_times": {"this_property": ["r²SCAN relaxation in a fixed cell for the elastic constants, 4 runs (5 atoms, 17×17×17 k-mesh): from 22 s (3 steps) to 74 s (4 steps) on 16 vCPUs, summing to 2.9 min."]}}